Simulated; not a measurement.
{"formula": "Fe3RhIr2", "space_group": "Cmmm", "property": "relaxed structure and formation energy", "method": {"name": "r²SCAN", "program": "dft", "known_error": "On magnetic metals in our tests, it missed measured formation enthalpies by 0.08 eV per atom and volumes by 2% on average. Its competing phases and elements may have used any of our builds. Put on one zero, their energies agreed within 0.13 meV per atom in nine of ten, but about one magnetic run in fifty ended in another state."}, "notes": ["A learned potential took the relaxation's first steps, and DFT finished it. No distortion of lower symmetry was looked for, except any that an order of spins or orbitals brings, so the crystal may be unstable against one.", "The values with spin–orbit coupling rest on a further run, with no atom moved and the spins started along c. All the others leave it out.", "The hull is built from a list of measured and predicted phases of these elements, in the same method. Most of those were relaxed by a learned potential and then loosely by DFT, which in a few left the potential's cell as it was.", "In our tests the cohesive energies of 22 transition metals missed by 0.4 eV per atom on average, and a compound carries its elements' errors in proportion.", "The states at the Fermi level are averaged over about 0.1 eV.", "A label such as Fe1 counts that element's sites, in the structure's order.", "The formation energy is relative to ferromagnetic bcc Fe, fcc Rh and fcc Ir.", "Our list of phases has no other structure of this formula, so none was compared.", "r²SCAN puts the magnetic metals Cr, Fe and Co too low in energy beside many of their compounds, so one that has been made can seem unstable, most of all where that element is among its competing phases. In our tests, the formation energies of CoSb, Co₂P, Zr₂Co, HfCo₂, FeGe, FeSi and Cr₃Si lay about 0.1 to 0.2 eV per atom above measured ones, but those of Pt's alloys with Cr or Fe (CrPt₃, FePt, FePt₃ and Fe₃Pt) lay about as far below.", "r²SCAN can give a metal moments that are too large, or that the real one lacks, and can choose the wrong order."], "caution": "Some of these results are doubtful; see the notes after them.", "values": {"formation_energy_eV_per_atom": -0.208, "energy_above_hull_meV_per_atom": 4, "cohesive_energy_eV_per_atom": 5.82, "band_gap_eV": 0.0, "states_at_fermi_level_per_eV_per_atom": 0.27, "unenhanced_sommerfeld_coefficient_mJ_per_K2_per_mol_of_atoms": 0.63, "density_g_per_cm3": 13.61, "volume_Å3_per_atom": 13.32, "magnetic_order": "antiferromagnetic", "kind_of_order_is_decided_in_this_method": true, "net_moment_μB_per_formula_unit": 0.0, "formation_energy_with_spin_orbit_eV_per_atom": -0.2, "band_gap_with_spin_orbit_eV": 0.0, "states_at_fermi_level_with_spin_orbit_per_eV_per_atom": 0.29, "dimensions_of_bonding": 3, "is_polar": false, "nearest_neighbours_Å": {"Fe–Ir": 2.58, "Fe–Rh": 2.58}, "neighbours": {"Fe1": "4 Ir at 2.58 Å, 4 Rh at 2.59 Å and 6 Fe (4 at 2.98 and 2 at 2.99 Å)", "Fe2": "2 Rh at 2.58 Å, 6 Ir at 2.59 Å and 6 Fe (2 at 2.98 and 4 at 2.99 Å)", "Rh": "8 Fe (4 at 2.58 and 4 at 2.59 Å), 4 Ir at 2.98 Å and 2 Rh at 2.99 Å", "Ir": "8 Fe (2 at 2.58 and 6 at 2.59 Å), 2 Rh at 2.98 Å and 4 Ir at 2.99 Å"}, "lowest_mixture_of_other_formulas": [{"formula": "FeIr", "space_group": "Pm-3m", "share_of_atoms": 0.667, "formation_energy_eV_per_atom": -0.2, "structure_is_by_analogy": true}, {"formula": "FeRh", "space_group": "Pm-3m", "share_of_atoms": 0.333, "formation_energy_eV_per_atom": -0.235, "structure_is_from": "the Materials Project"}], "energy_above_that_mixture_meV_per_atom": 4}, "structure": {"cell": {"a": 4.219, "b": 12.652, "c": 2.994}, "sites": [["Fe", "2a", 0, 0, 0], ["Fe", "4i", 0, 0.3335, 0], ["Rh", "2c", 0.5, 0, 0.5], ["Ir", "4j", 0, 0.1662, 0.5]], "relaxed_in": "r²SCAN", "before_relaxation": {"source": "a calculated one from the Alexandria database", "space_group": "Cmmm", "cell": {"a": 3.786, "b": 11.344, "c": 3.645}, "sites": [["Fe", "2a", 0, 0, 0], ["Fe", "4i", 0, 0.3322, 0], ["Rh", "2c", 0.5, 0, 0.5], ["Ir", "4j", 0, 0.1671, 0.5]]}}, "notes_on_the_results": {"notes": ["The crystal's relaxation moved far from the starting structure.", "It has no gap, as the valence and conduction bands overlap, by at least 0.63 eV.", "With spin–orbit coupling it has no gap, as the valence and conduction bands overlap by at least 0.52 eV. Without it there is none, as they overlap by at least 0.63 eV. The two overlaps come from different k-points, so a change in them needn't all be the coupling's."]}, "run_times": {"relaxation_and_ground_state": ["The learned potential PET-OMat, first guess at the structure, which DFT may not use (6 atoms): 12 s on 4 vCPUs (AMD EPYC).", "r²SCAN single point, 20 runs: from 11 s (6 atoms, 384 k-points, light settings) to 68 s (6 atoms, 1,080 k-points, spin-polarised) on 4 vCPUs (Intel Xeon), summing to 9.1 min.", "r²SCAN single point, 5 runs (12 atoms, spin-polarised): from 5 s (192 k-points, light settings) to 10 s (540 k-points) on 16 vCPUs (AMD EPYC), summing to 32 s.", "r²SCAN relaxation, 4 runs (spin-polarised): from 12 s (12 atoms, 240 k-points, 5 steps) to 27 s (12 atoms, 216 k-points, 6 steps) on 16 vCPUs, summing to 79 s.", "r²SCAN single point with band energies, 4 runs (12 atoms, 540 k-points, spin-polarised): from 19 s (bands at 235 k-points) to 28 s (bands at 357 k-points) on 16 vCPUs, summing to 93 s.", "r²SCAN single point with density of states (12 atoms, 135 k-points, 1,080-point k-mesh for the density of states, spin-polarised): 59 s on 16 vCPUs (Intel Xeon).", "r²SCAN+SOC single point with density of states (12 atoms, 135 k-points, 1,080-point k-mesh for the density of states): 2.2 min on 16 vCPUs (Intel Xeon).", "r²SCAN+SOC single point with band energies (12 atoms, 135 k-points, bands at 11 k-points): 16 s on 16 vCPUs (AMD EPYC).", "Together these used 2.4 vCPU-hours."]}}